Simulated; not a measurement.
{"formula": "HfGeO4", "space_group": "I4_1/a", "property": "relaxed structure and ground state", "method": {"name": "rev-vdW-DF2", "program": "VASP 6.6.1", "in_general": "The crystal is relaxed with density functional theory in VASP, a plane-wave PAW code, using rev-vdW-DF2, a nonlocal van der Waals functional, with spin. DFT starts from a learned potential's guess (PET-MAD or PET-OMat) where that lies near the starting structure, and from the starting structure too where the guess goes far. A few collinear magnetic orders are tried wherever a moment survives, and the relaxation keeps the starting symmetry unless such an order lowers it. All this is at 0 K, for perfectly ordered crystals, without zero-point energy, spin–orbit coupling or a Hubbard U. VASP gives the energies, forces and stresses, and our own optimiser moves the atoms and the cell, with the stress corrected for the finite cutoff."}, "values": {"volume_Å3_per_atom": 10.44, "density_g_per_cm3": 8.36, "formation_energy_eV_per_atom": -2.745, "band_gap_eV": 4.14, "least_direct_gap_eV": 4.22, "magnetic_order": "none"}, "structure": {"origin_choice": 2, "cell": {"a": 4.875, "c": 10.539}, "sites": [["Hf", "4a", 0, 0.25, 0.125], ["Ge", "4b", 0, 0.25, 0.625], ["O", "16f", 0.1736, 0.0192, 0.2925]], "relaxed_in": "rev-vdW-DF2", "starting_structure": "a measured one from the Crystallography Open Database", "before_relaxation": {"space_group": "I4_1/a", "origin_choice": 2, "cell": {"a": 4.862, "c": 10.497}, "sites": [["Hf", "4a", 0, 0.25, 0.125], ["Ge", "4b", 0, 0.25, 0.625], ["O", "16f", 0.1739, 0.0178, 0.2919]]}}, "measured": ["Measured at an unlisted temperature: a = 4.862 Å and c = 10.497 Å (Ennaciri et al., Journal of the Less Common Metals, 1986; COD 1001684). The relaxed volume is 0.9% larger. In the measured cell, the relaxed fractional coordinates put every atom within 0.01 Å of its measured place."], "notes_on_the_results": {"notes": ["Relaxed HfGeO₄: space group I4_1/a, 12 atoms in the primitive cell, 10.44 Å³ per atom, 8.36 g/cm³", "Neighbours: Hf has 8 O (4 at 2.13 and 4 at 2.26 Å) [HfO₈ triangular dodecahedron]. Ge has 4 O at 1.79 Å [GeO₄ tetrahedron, angles 104 to 122°]. O has 1 Ge at 1.79 Å and 2 Hf at 2.13 and 2.26 Å. The shortest Hf–Ge distance is 3.45 Å, Hf–Hf 3.59 Å and Ge–Ge 3.59 Å.", "Formation energy: −2.745 eV per atom, from hcp Hf (space group P6_3/mmc), Ge (space group Fd-3m) and O₂ molecules.", "Magnetism: no moments survive from a start with parallel spins.", "Band gap (rev-vdW-DF2): 4.14 eV, indirect, from Γ to a point near k = (0.58, 0.13, 0). The least direct gap is 4.22 eV, at Γ. Here k is in the reciprocal axes of the conventional cell."]}, "run_times": {"this_calculation": ["VASP, rev-vdW-DF2 single point, 2 runs (12 atoms): 57 s (36 k-points, spin-polarised, light settings) and 68 s (144 k-points) on 16 vCPUs (AMD EPYC).", "The learned potential PET-OMat, finite-difference Hessian to precondition DFT's relaxation (12 atoms): 10 s on 4 vCPUs (AMD EPYC).", "VASP, rev-vdW-DF2 relaxation (12 atoms, 36 k-points, 3 steps): 1.7 min on 16 vCPUs (AMD EPYC).", "VASP, rev-vdW-DF2 single point with band energies (12 atoms, 75 k-points, bands at 114 k-points): 1.9 min on 16 vCPUs (AMD EPYC).", "Together these used 92 vCPU-minutes."]}}